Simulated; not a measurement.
{"formula": "C6H6", "space_group": "Pbca", "property": "Bader charges", "method": {"name": "r²SCAN+rVV10, with Bader's analysis of the density", "program": "our DFT code", "known_error": "In our tests on over 100 crystals, our DFT code's and VASP's mean charges of an element differed by 0.01 e in the median, and by about 0.3 e at most, in perchlorates, where our DFT code's match a calculation with all the electrons."}, "notes": ["A Bader charge is not an oxidation state: in a salt it's usually smaller, and in an alloy it also counts how the atoms share the space.", "Our own script averages the atoms' charges, and gives any maximum of the density on a bond between two like atoms of a non-metal or metalloid to those atoms.", "The remaining notes are on the crystal's structure and ground state.", "In a crystal of molecules, the gap in r²SCAN+rVV10 was typically 35 to 45% narrower than by G₀W₀ in our tests."], "caution": "The crystal's structure or ground state is in some doubt; see the notes after the results.", "values": {"mean_charges_e": {"C": -0.05, "H": 0.05}, "mean_basin_volumes_Å3": {"C": 11.6, "H": 6.4}}, "structure": {"cell": {"a": 6.575, "b": 7.322, "c": 9.195}, "sites": [["C", "8c", 0.0082, 0.0619, 0.1431], ["C", "8c", 0.1258, 0.6425, 0.455], ["C", "8c", 0.1341, 0.58, 0.5978], ["H", "8c", 0.015, 0.1094, 0.2547], ["H", "8c", 0.2233, 0.7544, 0.4215], ["H", "8c", 0.2398, 0.6418, 0.6737]], "relaxed_in": "r²SCAN+rVV10", "starting_structure": "a measured one from the Crystallography Open Database"}, "ground_state": {"method": "r²SCAN+rVV10", "program": "our DFT code", "energy_above_hull_meV_per_atom": 139, "magnetic_order": "none"}, "notes_on_the_results": {"notes": ["The basins leave out 2% of the cell, where the density is under 0.001 electrons per bohr³.", "The remaining notes are on the crystal's structure and ground state.", "Its volume ends 10% smaller than in the measured structure from which it began. The calculation leaves out thermal and zero-point expansion.", "Another structure of this formula, one from the Materials Project in space group P-3m1, whose strongest bonds, judged by their lengths, form layers, lies 100 meV per atom below the crystal."]}, "run_times": {"this_property": ["Our DFT code, r²SCAN+rVV10 single point with Bader charges (48 atoms, 96 k-points): 17 s on 16 vCPUs (AMD EPYC)."]}}